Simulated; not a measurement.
{"series": "Ions by the loss of F from fluoroethanes, in the gas", "what_changes": "the number and places of the fluorines", "about": "These values are gathered from the members' own records, and the series may have further members that aren't given here. A pair of members is compared in the methods that have both. The methods disagree on it if two put it in opposite orders, each by more than any stated margin, and it's otherwise too close to tell if one is within that margin. Signs are counted likewise. A percentage is null where the mean size is within the margin. Agreement between methods doesn't show that they're right.", "quantities": [{"quantity": "the threshold at 0 K of dissociative attachment, with the electron on what is lost, in eV"}, {"quantity": "the threshold at 0 K of dissociative ionisation, in eV", "methods_and_checks": ["A threshold is the least energy that an electron has to bring for the parts at rest, with no barrier or resonance calculated, and a negative one means that the step gives out energy. Single points in PySCF, in a triple-zeta basis with diffuse functions (quadruple zeta for CCSD(T)), on ωB97X-D3(BJ) structures, with a shared spin–orbit shift and, unless the value is vertical, zero-point energy. A member may never have been made. Each ion has the lowest form that any start reached. Other isomers weren't searched for, and may lie lower. The check that follows covers only the members that are marked as within it. On 16 measured thresholds of dissociative ionisation (of halomethanes, three hydrides and three carbonyls), ωB97M-V is off by a mean of 0.25 eV (2.1%), which passes the limit of 3% that was set beforehand, as do its trends."], "members": [{"member": "e⁻ + C2H5F → C2H5⁺ + F + 2 e⁻", "note": "It's within the check.", "ωB97M-V": 12.82, "PBE0-D3(BJ)": 12.85, "r²SCAN-D4": 12.91, "B2GP-PLYP-D3(BJ)": 12.81, "CCSD(T)": 12.88}, {"member": "e⁻ + CH3CHF2 → CH3CHF⁺ + F + 2 e⁻", "note": "It's within the check.", "ωB97M-V": 12.95, "PBE0-D3(BJ)": 12.93, "r²SCAN-D4": 12.96, "B2GP-PLYP-D3(BJ)": 12.94, "CCSD(T)": 13.06}, {"member": "e⁻ + CH2FCH2F → CH2FCH2⁺ (rearranged) + F + 2 e⁻", "note": "CH2FCH2⁺ has 1 stretched or broken C–H bond (2.03 Å) and 1 new C–H contact at a bonding distance (1.11 Å). So this value isn't comparable with an intact ion's.", "ωB97M-V": 12.39, "PBE0-D3(BJ)": 12.37, "r²SCAN-D4": 12.36, "B2GP-PLYP-D3(BJ)": 12.38, "CCSD(T)": 12.5}, {"member": "e⁻ + CH3CF3 → CH3CF2⁺ + F + 2 e⁻", "note": "It's within the check.", "ωB97M-V": 13.09, "PBE0-D3(BJ)": 13.04, "r²SCAN-D4": 13.07, "B2GP-PLYP-D3(BJ)": 13.08, "CCSD(T)": 13.21}, {"member": "e⁻ + CH2FCHF2 → CH2FCHF⁺ + F + 2 e⁻", "note": "It's within the check.", "ωB97M-V": 13.46, "PBE0-D3(BJ)": 13.42, "r²SCAN-D4": 13.44, "B2GP-PLYP-D3(BJ)": 13.47, "CCSD(T)": 13.59}, {"member": "e⁻ + CH2FCHF2 → CHF2CH2⁺ (rearranged) + F + 2 e⁻", "note": "CHF2CH2⁺ has 1 stretched or broken C–H bond (2.04 Å) and 1 new C–H contact at a bonding distance (1.10 Å). So this value isn't comparable with an intact ion's.", "ωB97M-V": 12.21, "PBE0-D3(BJ)": 12.17, "r²SCAN-D4": 12.14, "B2GP-PLYP-D3(BJ)": 12.23, "CCSD(T)": 12.34}, {"member": "e⁻ + CH2FCF3 → CF3CH2⁺ (rearranged) + F + 2 e⁻", "note": "CF3CH2⁺ has 1 stretched or broken C–F bond (2.32 Å) and 1 new C–F contact at a bonding distance (1.34 Å). So this value isn't comparable with an intact ion's.", "ωB97M-V": 13.59, "PBE0-D3(BJ)": 13.53, "r²SCAN-D4": 13.56, "B2GP-PLYP-D3(BJ)": 13.59, "CCSD(T)": 13.72}, {"member": "e⁻ + CH2FCF3 → CH2FCF2⁺ + F + 2 e⁻", "note": "It's within the check.", "ωB97M-V": 13.59, "PBE0-D3(BJ)": 13.53, "r²SCAN-D4": 13.56, "B2GP-PLYP-D3(BJ)": 13.59, "CCSD(T)": 13.72}, {"member": "e⁻ + CHF2CHF2 → CHF2CHF⁺ + F + 2 e⁻", "note": "It's within the check.", "ωB97M-V": 14.26, "PBE0-D3(BJ)": 14.27, "r²SCAN-D4": 14.32, "B2GP-PLYP-D3(BJ)": 14.27, "CCSD(T)": 14.35}, {"member": "e⁻ + C2HF5 → CF3CHF⁺ + F + 2 e⁻", "note": "It's within the check.", "ωB97M-V": 14.59, "PBE0-D3(BJ)": 14.58, "r²SCAN-D4": 14.61, "B2GP-PLYP-D3(BJ)": 14.58, "CCSD(T)": 14.66}, {"member": "e⁻ + C2HF5 → CHF2CF2⁺ + F + 2 e⁻", "note": "It's within the check.", "ωB97M-V": 14.19, "PBE0-D3(BJ)": 14.16, "r²SCAN-D4": 14.2, "B2GP-PLYP-D3(BJ)": 14.19, "CCSD(T)": 14.3}, {"member": "e⁻ + C2F6 → C2F5⁺ + F + 2 e⁻", "note": "It's within the check.", "ωB97M-V": 14.52, "PBE0-D3(BJ)": 14.48, "r²SCAN-D4": 14.51, "B2GP-PLYP-D3(BJ)": 14.52, "CCSD(T)": 14.63}], "agreement": {"margin": 0.05, "all methods": {"on_each_member's_sign": {"agree": 12, "disagree": 0}, "on_each_pair's_order": {"agree": 62, "disagree": 0, "too_close_to_tell": 4}}, "PBE0-D3(BJ) against ωB97M-V": {"on_each_member's_sign": {"agree": 12, "disagree": 0}, "on_each_pair's_order": {"agree": 65, "disagree": 0, "too_close_to_tell": 1}, "mean_difference": -0.0275, "mean_absolute_difference_as_percent_of_the_mean_size": 0.3, "mean_absolute_difference_in_changes_between_members_as_percent_of_their_mean_size": 3.3}, "r²SCAN-D4 against ωB97M-V": {"on_each_member's_sign": {"agree": 12, "disagree": 0}, "on_each_pair's_order": {"agree": 64, "disagree": 0, "too_close_to_tell": 2}, "mean_difference": -0.00167, "mean_absolute_difference_as_percent_of_the_mean_size": 0.2, "mean_absolute_difference_in_changes_between_members_as_percent_of_their_mean_size": 5.1}, "B2GP-PLYP-D3(BJ) against ωB97M-V": {"on_each_member's_sign": {"agree": 12, "disagree": 0}, "on_each_pair's_order": {"agree": 65, "disagree": 0, "too_close_to_tell": 1}, "mean_difference": -0.000833, "mean_absolute_difference_as_percent_of_the_mean_size": 0.1, "mean_absolute_difference_in_changes_between_members_as_percent_of_their_mean_size": 1.2}, "CCSD(T) against ωB97M-V": {"on_each_member's_sign": {"agree": 12, "disagree": 0}, "on_each_pair's_order": {"agree": 63, "disagree": 0, "too_close_to_tell": 3}, "mean_difference": 0.108, "mean_absolute_difference_as_percent_of_the_mean_size": 0.8, "mean_absolute_difference_in_changes_between_members_as_percent_of_their_mean_size": 2.7}}}, {"quantity": "the threshold at 0 K of dissociative attachment, with the electron on what remains, in eV"}]}